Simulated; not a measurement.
{"formula": "CdZnSe2", "space_group": "Cm", "property": "effective masses", "method": {"name": "r²SCAN+rVV10 without spin–orbit coupling or phonons, as the bare bands' conductivity masses, averaged over each edge's carriers at 300 K", "program": "The DFT code and BoltzTraP2 26.3.1", "known_error": "In our tests against HSE06 with spin–orbit coupling, r²SCAN's mean masses were 8% off for the electrons of 12 semiconductors and 13% off for the holes of nine, which were mostly too light."}, "notes": ["A carrier's mass is the harmonic mean over directions.", "The distance to the next band is the least at one k-point, among the states within 0.1 eV of the edge.", "The remaining notes are on the crystal's structure and ground state.", "The gap in r²SCAN+rVV10 is typically 20 to 30% too narrow, by our tests."], "values": {"electron_mass_mₑ": 0.12, "electron_masses_by_direction_mₑ": {"at 36° from c": 0.12, "along b": 0.12, "at 36° from the normal to the bc plane": 0.12}, "electron_density_of_states_mass_mₑ": 0.11, "effective_density_of_conduction_states_at_300_K_per_cm3": 9.3e+17, "conduction_bottom_at": "Γ", "distance_to_the_next_conduction_band_eV": 1.41, "hole_mass_mₑ": 0.64, "hole_masses_by_direction_mₑ": {"along b": 0.35, "at 26° from the normal to the ab plane": 0.79, "at 26° from a": 1.7}, "hole_density_of_states_mass_mₑ": 0.96, "effective_density_of_valence_states_at_300_K_per_cm3": 2.4e+19, "valence_top_at": "Γ", "distance_to_the_next_valence_band_eV": 0.01}, "structure": {"cell": {"a": 13.726, "b": 4.123, "c": 7.23, "beta": 99.62}, "sites": [["Cd", "2a", 0, 0, 0], ["Cd", "2a", 0.2438, 0, 0.7335], ["Zn", "2a", 0.4926, 0, 0.484], ["Zn", "2a", 0.7485, 0, 0.2447], ["Se", "2a", 0.1949, 0, 0.0709], ["Se", "2a", 0.4381, 0, 0.7878], ["Se", "2a", 0.6731, 0, 0.5285], ["Se", "2a", 0.9295, 0, 0.3179]], "relaxed_in": "r²SCAN+rVV10", "starting_structure": "a calculated one from the Alexandria database"}, "ground_state": {"method": "r²SCAN+rVV10", "program": "dft", "energy_above_hull_meV_per_atom": 10, "magnetic_order": "none"}, "notes_on_the_results": {"notes": ["The remaining notes are on the crystal's structure and ground state.", "Another structure of this formula, one built by analogy in space group I-42d, lies 5 meV per atom below the crystal."]}, "run_times": {"this_property": ["r²SCAN+rVV10 single point with band energies (8 atoms, 48 k-points, bands at 80 k-points): 22 s on 4 vCPUs (AMD EPYC).", "r²SCAN+rVV10 single point with band energies, 4 runs (8 atoms, 48 k-points): from 11 s (bands at 268 k-points) to 16 s (bands at 275 k-points) on 16 vCPUs (AMD EPYC), summing to 54 s.", "BoltzTraP2, band interpolation and Boltzmann transport (8 atoms, 4 bands, 603 irreducible k-points): 4 s on 4 vCPUs (AMD EPYC).", "Together these used 16 vCPU-minutes."]}}